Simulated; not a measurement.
{"formula": "K2Sr(SO4)2", "space_group": "R-3m", "property": "orbital make-up of the electronic states", "method": {"name": "r²SCAN, with Löwdin's projections of the states", "program": "our DFT code", "known_error": "In our tests on 61 crystals, our DFT code and VASP agreed within 0.05 eV on a centre and 1 point on a share nine times in ten, but another choice of orbitals often changes a share by 10 to 60% of itself, and typically moves a centre by 0.1 eV, or by 0.3 for an early metal's d and 0.7 for a metal's p."}, "notes": ["Our DFT code projects the states on free atoms' orbitals, made orthogonal by Löwdin's method, and our own script averages over energy, so counts and shares are approximate.", "A shell's centre is the mean energy of the middle 80% of its filled states, over all its element's atoms, and its marks are the means around their 10% and 90% points. Its count includes its share of the bonds, so a formally empty shell has one too.", "What a shell has below the lowest energy that is counted, as in the 2s bands of N, O and F, is left out, so its count can be short.", "Energies are from the valence-band top, and states are counted down to −12 eV, or −17 for K 3p. A shell may have gaps between its marks, so its centre is a mean and needn't be a level. Weight in a distant band can pull a mark far out, and the centre too.", "The shares of the highest filled and the lowest empty state are means over any states that are degenerate with them. Those within 0.3 eV can differ, since a flatter band nearby can outweigh that state.", "The empty d shell of Sr is projected on for the shares, and not for the counts.", "The d shell of Sr is wide enough to take in part of the neighbours' states, so its weight in the filled states can be too high.", "The remaining notes are on the crystal's structure and ground state.", "The gap in r²SCAN is typically 20 to 30% too narrow, by our tests."], "caution": "Some of these results are doubtful; see the notes after them.", "values": {"filled_shells": {"K 3p": {"electrons_per_atom": 6.0, "centre_eV": -10.94, "lower_mark_eV": -11.1, "upper_mark_eV": -10.7}, "S 3p": {"electrons_per_atom": 1.2, "centre_eV": -5.73, "lower_mark_eV": -6.0, "upper_mark_eV": -4.4}, "O 2p": {"electrons_per_atom": 5.0, "centre_eV": -2.46, "lower_mark_eV": -6.2, "upper_mark_eV": -0.2}}, "shares_within_0.3_eV_of_the_valence_band_top_percent": {"O 2p": 98, "the rest": 1}, "shares_within_0.3_eV_of_the_conduction_band_bottom_percent": {"Sr 4d": 6, "O 2p": 3, "the rest": 90}, "shares_of_the_highest_filled_state_percent": {"O 2p": 99, "the rest": 1}, "shares_of_the_lowest_empty_state_percent": {"Sr 4d": 5, "O 2p": 2, "the rest": 93}}, "structure": {"cell": {"a": 5.453, "c": 20.852}, "sites": [["K", "6c", 0, 0, 0.2012], ["Sr", "3a", 0, 0, 0], ["S", "6c", 0, 0, 0.4018], ["O", "6c", 0, 0, 0.3309], ["O", "18h", 0.1483, 0.8517, 0.5744]], "relaxed_in": "r²SCAN", "starting_structure": "a calculated one, made by putting other elements into a structure from the Materials Project or the Crystallography Open Database and relaxing it with the learned potential PET-OMat"}, "ground_state": {"method": "r²SCAN", "program": "our DFT code", "energy_above_hull_meV_per_atom": 0, "magnetic_order": "none"}, "notes_on_the_results": {"notes": ["The highest energy at which K 3p holds most of the states is −10.71 eV, and the next band begins 1.85 eV above that.", "The rest of the states lies in shells that aren't named, such as most elements' outer s, or in no orbital, as between the atoms. At the conduction-band bottom it is so large that the named shells are a poor description. Most metals' empty p shells aren't projected on, so their neighbours' counts and shares take in part of that weight."]}, "run_times": {"this_property": ["Our DFT code, r²SCAN single point with density of states, 2 runs (13 atoms, 6×6×6 k-mesh, 12×12×12 k-mesh for the density of states): 8 to 33 s each on 16 vCPUs.", "Of these, the runs added for the analysis of the shells (methods run: r²SCAN) used 8.8 vCPU-minutes.", "Of these, the runs added for the analysis of the band edges (methods run: r²SCAN) used 2.1 vCPU-minutes.", "A calculation may also rest on runs that weren't added for it."]}}